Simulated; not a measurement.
{"formula": "Ba3SrPt2", "space_group": "C2/m", "property": "orbital make-up of the electronic states", "method": {"name": "r²SCAN+rVV10, with Löwdin's projections of the states", "program": "our DFT code", "known_error": "In our tests on 61 crystals, our DFT code and VASP agreed within 0.05 eV on a centre and 1 point on a share nine times in ten, but another choice of orbitals often changes a share by 10 to 60% of itself, and typically moves a centre by 0.1 eV, or by 0.3 for an early metal's d and 0.7 for a metal's p."}, "notes": ["Our DFT code projects the states on free atoms' orbitals, made orthogonal by Löwdin's method, and our own script averages over energy, so counts and shares are approximate.", "A shell's centre is the mean energy of the middle 80% of its filled states, over all its element's atoms, and its marks are the means around their 10% and 90% points. Its count includes its share of the bonds, so a formally empty shell has one too.", "Energies are from the Fermi level, and states are counted down to −12 eV, or −17 for Ba 5p. A shell may have gaps between its marks, so its centre is a mean and needn't be a level. Weight in a distant band can pull a mark far out, and the centre too.", "Densities of states are of both spins, and are converged to about 5%, except beside narrow peaks and in dips. Those at the Fermi level are averaged over about 0.1 eV, so beside a steep edge they take in its tail.", "The rest of the states lies in shells that aren't named, such as most elements' outer s, or in no orbital, as between the atoms. Most metals' empty p shells aren't projected on, so their neighbours' counts and shares take in part of that weight.", "The empty d shells of Ba and Sr are projected on for the shares, and not for the counts.", "The d shells of Ba and Sr are wide enough to take in part of the neighbours' states, so their weight at the Fermi level can be too high.", "These states are calculated without spin–orbit coupling, which would split Ba 5p and Pt 5d."], "structure": {"cell": {"a": 19.531, "b": 4.509, "c": 14.825, "beta": 128.19}, "sites": [["Ba", "4i", 0.06, 0, 0.1976], ["Ba", "4i", 0.1852, 0, 0.5523], ["Ba", "4i", 0.3094, 0, 0.9465], ["Sr", "4i", 0.4406, 0, 0.3017], ["Pt", "4i", 0.1238, 0, 0.8707], ["Pt", "4i", 0.375, 0, 0.6245]], "relaxed_in": "r²SCAN+rVV10", "starting_structure": "a calculated one from the Alexandria database"}, "values": {"filled_shells": {"Ba 5p": {"electrons_per_atom": 6.0, "centre_eV": -14.07, "lower_mark_eV": -14.3, "upper_mark_eV": -13.9}, "Pt 5d": {"electrons_per_atom": 9.5, "centre_eV": -2.94, "lower_mark_eV": -3.3, "upper_mark_eV": -2.7}}, "states_at_the_fermi_level_per_eV_per_atom": 0.42, "mean_states_per_eV_per_atom_in_ranges_from_the_fermi_level": {"−1.5 to 0 eV": 0.43, "−0.3 to 0 eV": 0.43, "0 to 0.3 eV": 0.54, "0 to 1.5 eV": 0.96}, "shares_at_the_fermi_level_percent": {"Ba 5d": 52, "Sr 4d": 11, "Pt 5d": 3, "the rest": 34}, "states_at_the_fermi_level_per_eV_per_atom_of_its_element": {"Ba 5d": 0.44, "Sr 4d": 0.28, "Pt 5d": 0.034}}, "ground_state": {"method": "r²SCAN+rVV10", "program": "our DFT code", "energy_above_hull_meV_per_atom": 14, "magnetic_order": "none"}, "notes_on_the_results": {"notes": ["Within 1.5 eV of the Fermi level the density of states, per eV and atom and averaged over about 0.1 eV, is highest (1.54) at +1.20 eV. Within 1.5 eV of the Fermi level it is lowest (0.096) at the lower end of that range."]}, "run_times": {"this_property": ["Our DFT code, r²SCAN+rVV10 single point with density of states, 2 runs (12 atoms, 8×8×8 k-mesh, 15×15×15 k-mesh for the density of states): 4.7 to 6.5 min each on 16 vCPUs (AMD EPYC).", "Of these, the runs added for the analysis of the shells (methods run: r²SCAN+rVV10) used 1.7 vCPU-hours.", "Of these, the runs added for the analysis of the Fermi level (methods run: r²SCAN+rVV10) used 75 vCPU-minutes.", "A calculation may also rest on runs that weren't added for it."]}}